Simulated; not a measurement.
{"material": "amorphous Hf₄₆Al₃₈Si₁₆ oxide", "nominal_atomic_percent": {"Al": 13.52, "Hf": 16.37, "O": 64.41, "Si": 5.69}, "how_its_cells_were_made": "The learned potential PET-MAD-S 1.6 cooled 6 melts of about 103 atoms (starting temperature 3700 to 4300 K) at 81 to 95 K/ps, with its pressure corrected to DFT's, to 45% of their starting temperature, and then to 300 K in a few ps. VASP, in r²SCAN+rVV10 without spin, then relaxed each glass's atoms and volume at 0 K. Springs kept the hot anions from pairing. So fast a quench leaves more disorder than a real glass has, and the composition may really crystallise or unmix.", "cell": "Number 1 of 6. One cell's values scatter about the glass's.", "atoms_in_the_cell": {"Al": 14, "Hf": 17, "O": 67, "Si": 6}, "structure": {"method": "A learned potential's quench, last relaxed in r²SCAN+rVV10 by our DFT code.", "cubic_cell_side_angstrom": 10.637, "positions_angstrom": {"Al": [[1.53, 8.01, 3.79], [9.79, 7.49, 5.06], [10.62, 5.11, 1.05], [0.67, 9.97, 6.32], [7.92, 9.05, 3.17], [1.81, 6.03, 9.02], [10.08, 6.59, 7.97], [0.68, 4.87, 4.14], [2.08, 2.62, 5.4], [6.04, 3.74, 6.1], [4.05, 10.63, 6.93], [8.36, 2.95, 8.07], [9.28, 2.46, 10.44], [9.16, 0.38, 8.59]], "Hf": [[1.01, 3.3, 8.68], [4.22, 0.83, 0.73], [7.37, 0.84, 5.45], [0.39, 10.0, 1.7], [2.75, 7.94, 7.16], [4.62, 2.71, 3.36], [1.52, 10.61, 9.41], [7.76, 10.46, 0.59], [1.58, 2.53, 1.53], [4.35, 4.24, 10.35], [3.04, 0.06, 4.22], [7.28, 5.58, 10.29], [4.69, 6.51, 2.49], [4.69, 8.67, 9.83], [2.21, 7.47, 0.95], [5.76, 8.19, 5.63], [7.77, 5.81, 2.97]], "O": [[8.24, 1.99, 1.16], [0.99, 6.14, 0.05], [9.06, 3.74, 6.7], [4.04, 6.86, 5.72], [5.56, 0.65, 7.55], [2.37, 10.13, 7.49], [8.24, 9.54, 9.24], [8.39, 3.97, 9.6], [1.99, 8.82, 5.46], [6.5, 6.28, 1.47], [5.62, 5.28, 9.27], [8.89, 1.41, 4.4], [6.04, 2.35, 4.96], [4.73, 4.63, 3.29], [7.17, 8.18, 7.09], [2.1, 0.58, 1.19], [4.44, 4.23, 6.33], [1.6, 9.76, 3.27], [3.62, 2.83, 1.3], [8.95, 5.59, 1.3], [0.4, 3.11, 4.67], [3.44, 1.34, 5.79], [6.94, 9.12, 1.75], [8.67, 7.53, 3.7], [7.1, 5.04, 5.55], [0.26, 5.15, 8.46], [9.84, 0.49, 10.5], [6.09, 7.13, 3.94], [4.88, 2.21, 9.68], [2.55, 5.88, 7.32], [9.11, 10.02, 2.27], [9.85, 2.18, 8.72], [2.92, 7.26, 3.03], [0.85, 7.61, 7.98], [5.81, 10.42, 10.56], [4.24, 0.4, 2.75], [0.6, 7.94, 2.16], [1.69, 2.77, 7.06], [1.78, 1.91, 9.9], [0.96, 4.54, 2.42], [9.4, 5.02, 4.29], [2.64, 2.23, 3.64], [6.36, 3.91, 0.59], [0.04, 10.39, 7.96], [5.92, 1.85, 2.02], [4.52, 9.75, 5.34], [3.5, 10.34, 9.78], [7.43, 3.82, 2.96], [2.31, 4.59, 5.03], [6.48, 7.71, 9.68], [0.65, 6.67, 4.57], [7.1, 9.65, 4.66], [9.99, 9.08, 5.59], [7.51, 1.44, 9.37], [4.56, 8.77, 7.63], [6.57, 3.01, 7.66], [9.28, 6.37, 6.39], [3.01, 7.43, 9.4], [0.85, 0.77, 5.19], [1.19, 9.09, 0.03], [0.2, 1.46, 2.64], [8.34, 0.97, 7.09], [0.04, 3.43, 0.36], [8.65, 6.9, 8.96], [4.15, 8.25, 1.04], [2.6, 4.42, 9.42], [3.67, 5.69, 0.93]], "Si": [[6.04, 1.73, 8.65], [3.37, 5.35, 6.02], [10.46, 1.66, 4.22], [8.7, 4.94, 5.75], [7.62, 8.15, 8.63], [7.06, 2.95, 1.68]]}}, "density": {"method": "The volume that VASP's r²SCAN+rVV10 gave after the learned potential's quench.", "known_error": "It was 4% from the measured density (root mean square) in 45 oxide glasses and dense films.", "g_per_cm3": 6.42}, "thermal_conductivity": {"method": "Calculated by the harmonic theory of Allen and Feldman, in r²SCAN+rVV10 without spin, by our plane-wave PAW DFT code. That relaxed the cell's atoms again at its volume, to 0.003 eV/Å, and found its force constants by perturbation theory, at 500 eV and Γ. They were interpolated to 4×4×4 wavevectors, with the long-ranged forces of the Born charges. A mode's diffusivity sums its couplings to the others by the heat flux, and we gave that sum's delta function a Gaussian's standard deviation of 1.3 meV, which is four spacings of the lower half of the modes. The modes have Bose–Einstein statistics, and the structure is frozen at every temperature. Anharmonicity, the long free paths of sound waves, any electrons' heat and a film's interfaces are left out.", "known_error": "It usually reads low, and it failed its check on films. For about 55 bulk oxide glasses at room temperature, it gave a median 0.8 of the measured value, and 0.65 to 1.1 for eight in ten. About a quarter of those were measured as diffusivities, which we multiplied by our own heat capacities. For 19 oxide and nitride films the median was 0.8 too, but that range was 0.5 to 1.6, and it predicted the changes between one laboratory's films no better than assuming none. In–Zn and In–Ga–Zn oxides read 0.45 to 0.75, and no oxide of Hf or Zr could be checked. Other temperatures are nearly unchecked, and the cold values can be much lower still, as Si₃N₄'s was at 100 K.", "at_300_k_w_per_m_k": 0.856, "along_x_y_and_z_at_300_k_w_per_m_k": [0.879, 0.842, 0.846], "by_temperature_w_per_m_k": {"100 K": 0.371, "150 K": 0.547, "200 K": 0.683, "250 K": 0.783, "300 K": 0.856, "400 K": 0.95, "500 K": 1.0, "600 K": 1.04}}, "dielectric_response": {"method": "Perturbation theory in r²SCAN+rVV10 by our DFT code, on a shifted 2×2×2 mesh, with the ions' part from the harmonic modes at Γ. One soft mode can dominate that part in a cell.", "known_error": "These weren't themselves checked against measurements. In 356 oxide cells both constants were a median 2% above those of a method in VASP, whose static constant erred by about 25% against measured oxides. That one was 1.6 to 1.8 times too high for five of nine films with much La or Zr, and only 0.4 to 0.6 of the four highest measured constants, those of Nb₂O₅, SrTa₂O₆, LaLuO₃ and a bismuth borate.", "electronic_dielectric_constant": 3.54, "static_dielectric_constant": 14.1, "mean_born_charges_e": {"Al": 3.01, "Hf": 4.69, "O": -2.12, "Si": 3.39}}, "run_times": ["r²SCAN+rVV10 relaxation, perturbation theory with a field and Allen–Feldman sums in our DFT code (104 atoms): 674 s on 16 vCPUs (AMD EPYC)."]}